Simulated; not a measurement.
{"formula": "LaMg2GeSi", "space_group": "I4mm", "property": "orbital make-up of the electronic states", "method": {"name": "r²SCAN, with Löwdin's projections of the states", "program": "our DFT code", "known_error": "In our tests on 61 crystals, our DFT code and VASP agreed within 0.05 eV on a centre and 1 point on a share nine times in ten, but another choice of orbitals often changes a share by 10 to 60% of itself, and typically moves a centre by 0.1 eV, or by 0.3 for an early metal's d and 0.7 for a metal's p."}, "notes": ["Our DFT code projects the states on free atoms' orbitals, made orthogonal by Löwdin's method, and our own script averages over energy, so counts and shares are approximate.", "A shell's centre is the mean energy of the middle 80% of its filled states, over all its element's atoms, and its marks are the means around their 10% and 90% points. Its count includes its share of the bonds, so a formally empty shell has one too.", "Energies are from the Fermi level, and states are counted down to −12 eV, or −17 for La 5d, Ge 4s, Ge 4p and Si 3p. A shell may have gaps between its marks, so its centre is a mean and needn't be a level. Weight in a distant band can pull a mark far out, and the centre too.", "Densities of states are of both spins, and are converged to about 5%, except beside narrow peaks and in dips. Those at the Fermi level are averaged over about 0.1 eV, so beside a steep edge they take in its tail.", "The rest of the states lies in shells that aren't named, such as most elements' outer s, or in no orbital, as between the atoms. Most metals' empty p shells aren't projected on, so their neighbours' counts and shares take in part of that weight.", "The d shell of La is wide enough to take in part of the neighbours' states, so its weight in the filled states and at the Fermi level can be too high.", "The f shell of La is empty in the free atom, so its count is mixed in from other states, and its weight in the filled states and at the Fermi level depends much on the projection."], "structure": {"cell": {"a": 4.356, "c": 11.588}, "sites": [["La", "2a", 0, 0, 0], ["Mg", "4b", 0, 0.5, 0.2478], ["Ge", "2a", 0, 0, 0.3922], ["Si", "2a", 0, 0, 0.6069]], "relaxed_in": "r²SCAN", "starting_structure": "a calculated one from the Open Quantum Materials Database"}, "values": {"filled_shells": {"La 5d": {"electrons_per_atom": 2.4, "centre_eV": -2.15, "lower_mark_eV": -7.1, "upper_mark_eV": -0.2}, "La 4f": {"electrons_per_atom": 0.2, "centre_eV": -1.43, "lower_mark_eV": -4.6, "upper_mark_eV": -0.1}, "Ge 4s": {"electrons_per_atom": 1.5, "centre_eV": -8.71, "lower_mark_eV": -9.9, "upper_mark_eV": -4.1}, "Ge 4p": {"electrons_per_atom": 3.6, "centre_eV": -2.65, "lower_mark_eV": -5.3, "upper_mark_eV": -0.9}, "Si 3p": {"electrons_per_atom": 3.5, "centre_eV": -2.64, "lower_mark_eV": -5.2, "upper_mark_eV": -0.9}}, "states_at_the_fermi_level_per_eV_per_atom": 0.44, "mean_states_per_eV_per_atom_in_ranges_from_the_fermi_level": {"−1.5 to 0 eV": 0.37, "−0.3 to 0 eV": 0.53, "0 to 0.3 eV": 0.33, "0 to 1.5 eV": 0.36}, "shares_at_the_fermi_level_percent": {"La 5d": 41, "Si 3p": 16, "Ge 4p": 15, "La 4f": 5, "Ge 4s": 3, "the rest": 20}, "states_at_the_fermi_level_per_eV_per_atom_of_its_element": {"La 5d": 0.91, "La 4f": 0.11, "Ge 4s": 0.063, "Ge 4p": 0.33, "Si 3p": 0.34}}, "ground_state": {"method": "r²SCAN", "program": "our DFT code", "energy_above_hull_meV_per_atom": 30, "magnetic_order": "none"}, "notes_on_the_results": {"notes": ["Within 1.5 eV of the Fermi level the density of states, per eV and atom and averaged over about 0.1 eV, is highest (0.75) at the upper end of that range. Within 1.5 eV of the Fermi level it is lowest (0.26) at +0.35 eV."]}, "run_times": {"this_property": ["Our DFT code, r²SCAN single point with density of states (5 atoms, 9×9×9 k-mesh, 16×16×16 k-mesh for the density of states): 44 s on 4 vCPUs (AMD EPYC)."]}}